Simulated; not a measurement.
{"formula": "LaSbO3", "space_group": "R3m", "property": "band gap under pressure", "method": {"name": "r²SCAN, from cells of slightly less and more volume with the shape and atoms relaxed, at 0 K", "program": "dft", "known_error": "In our tests of r²SCAN on nine mostly stiff crystals without moments, the gap's dE/d ln V was on average 1.0 eV from the measured one and its dE/dP 7 meV per GPa, though a soft crystal's error per GPa can be many times that."}, "notes": ["The slopes leave out spin–orbit coupling, which can change them.", "The remaining notes are on the crystal's structure and ground state.", "The gap in r²SCAN is typically 20 to 30% too narrow, by our tests."], "caution": "Some of these results are doubtful; see the notes after them.", "values": {"gap_slope_with_pressure_meV_per_GPa": null, "gap_slope_with_log_volume_eV": null, "least_direct_gap_slope_with_log_volume_eV": 2.39, "hydrostatic_bulk_modulus_GPa": 31.9}, "structure": {"cell": {"a": 6.598, "c": 8.238}, "sites": [["La", "3a", 0, 0, 0], ["Sb", "3a", 0, 0, 0.3868], ["O", "9b", 0.1944, 0.8056, 0.9123]], "relaxed_in": "r²SCAN", "starting_structure": "a calculated one from the Alexandria database"}, "ground_state": {"method": "r²SCAN", "program": "dft", "energy_above_hull_meV_per_atom": 122, "band_gap_eV": 3.97, "band_gap_with_spin_orbit_eV": 3.95, "magnetic_order": "none"}, "notes_on_the_results": {"notes": ["With 2% less and more volume (steps of 0.02 in ln V), and the shape and atoms relaxed, the pressure changes by +0.61 and −0.66 GPa, which is a bulk modulus of 31.9 GPa. Each 1% of volume changes a by −0.03% and c by 1.05%.", "The r²SCAN gap changes by −10 meV when squeezed and by −5 meV when stretched. Those make no single slope, as the top of the valence bands moves to another k-point when squeezed. The squeezed side alone gives a dE/d ln V of 0.50 eV and the stretched side −0.27, and neither counts as a result.", "The least direct gap changes by −46 meV when squeezed and by +50 meV when stretched, so its dE/d ln V is 2.39 eV and its dE/dP is −75.1 meV per GPa.", "The remaining notes are on the crystal's structure and ground state.", "Another structure of this formula, one built by analogy with a form of LaAsO₃, in space group P2_1/m, lies 41 meV per atom below the crystal."]}, "run_times": {"this_property": ["r²SCAN relaxation in a fixed cell, 5 runs (5 atoms, 500 k-points): from 20 s (2 steps) to 35 s (4 steps) on 4 vCPUs (Intel Xeon), summing to 2.5 min.", "r²SCAN single point with band energies, 3 runs (5 atoms, 108 k-points, bands at 45 k-points): 9 s each on 4 vCPUs (Intel Xeon), summing to 27 s.", "Together these used 12 vCPU-minutes."]}}